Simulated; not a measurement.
{"formula": "Ba3Cr2O8", "space_group": "R-3m", "property": "the electronic and static permittivities, Born charges and optical vibrations at Γ", "method": {"name": "the dielectric response, starting from the crystal as relaxed in r²SCANh", "program": "our DFT code", "run_in": "PBEsol+U", "as_run": ["Perturbation theory here doesn't take r²SCANh with spin, so the crystal was relaxed again in PBEsol+U, with a U of 2.8 eV on Cr. Its cell is then 2.2% smaller, and its gap on the k-mesh is 0.34 eV."], "in_general": "Perturbation theory gives the electronic permittivity and Born charges, without dispersion corrections. Where it can't take the ground state's functional, the crystal is relaxed in another. Harmonic vibrations give the ions' part. Against measurements, r²SCAN's electronic permittivity was typically 5% off (HSE06's 2%), at worst 31% high or 66% low, and the top frequency 3%. Across 120 crystals, r²SCAN's static permittivity was typically 4% off below 20, and 21% above. Our DFT code gives the electrons' response and force constants. A repeat uses VASP. Our own scripts take slopes where VASP gives only forces or Berry phases, impose symmetry and sum rules, find the modes, and apply Gonze and Lee's formulas.", "caveats": ["In our tests on other crystals, without a U, PBEsol's electronic permittivity was typically 10% above measurement, and more at narrow gaps."]}, "notes": ["Our DFT code calculated the response to a field and the vibrations at Γ by perturbation theory in PBEsol+U, for the relaxed crystal, in its magnetic order and averaged over that order's domains."], "caution": "Some of these results are doubtful; see the notes after them.", "values": {"electronic_permittivity": 4.99, "static_permittivity": null, "refractive_index": 2.234, "birefringence": 0.166, "lowest_optical_vibration_at_Γ_in_cm⁻¹": -28, "highest_vibration_at_Γ_without_the_longitudinal_shift_in_cm⁻¹": 839, "highest_vibration_at_Γ_with_the_longitudinal_shift_in_cm⁻¹": 895}, "structure": {"cell": {"a": 5.741, "c": 21.323}, "sites": [["Ba", "3a", 0, 0, 0], ["Ba", "6c", 0, 0, 0.2058], ["Cr", "6c", 0, 0, 0.407], ["O", "6c", 0, 0, 0.3286], ["O", "18h", 0.1601, 0.8399, 0.5658]], "relaxed_in": "r²SCANh", "starting_structure": "a measured one from the Crystallography Open Database"}, "notes_on_the_results": {"notes": ["Perturbation theory here doesn't take r²SCANh with spin, so the crystal was relaxed again in PBEsol+U, with a U of 2.8 eV on Cr. Its cell is then 2.2% smaller, and its gap on the k-mesh is 0.34 eV. In our tests on other crystals, without a U, PBEsol's electronic permittivity was typically 10% above measurement, and more at narrow gaps.", "Electronic permittivity ε∞, with the ions held: 5.24 in the plane of a and b and 4.50 along c, with a mean of 4.99. Well below the gap and above the vibrations, the mean gives a refractive index of 2.234, and the birefringence is 0.166, with the lower index for a field along c.", "Born charges in e, as means over directions: Ba1 +2.78 (principal values +2.34, +2.99 and +2.99), Ba2 +3.16 (principal values +2.91, +2.91 and +3.68), Cr +3.59, O1 −1.96 (principal values −3.46, −1.21 and −1.21), O2 −2.06 (principal values −3.44, −1.45 and −1.29).", "The static permittivity is too unsure to count as a result. A vibration at Γ is imaginary, at 28i cm⁻¹, so in PBEsol+U the crystal would distort, unless zero-point motion or heat holds it. The ions' response holds only at a minimum. Moving the atoms along the vibration at 28i cm⁻¹ would lower the space group to Cm or C2, or further, depending on how its components are combined. From the electrons and the real vibrations alone, the static permittivity would be 17.4 in the plane of a and b and 12.5 along c, with a mean of 15.8.", "Optical vibrations at Γ, without the longitudinal shift, run from 28i to 839 cm⁻¹, and number 36. The lowest one's kinetic energy is 54% Ba and 44% O, and the highest one's 93% O. With the field that a long polar wave brings, the highest frequency in any direction is 895 cm⁻¹, and that vibration's kinetic energy is 74% O and 25% Cr.", "By site, the lowest vibration's kinetic energy is 50% Ba1 and 41% O1."], "on_the_method": {"caveats": ["The static permittivity is too unsure to count as a result. A vibration at Γ is imaginary, at 28i cm⁻¹, so in PBEsol+U the crystal would distort, unless zero-point motion or heat holds it."]}}, "run_times": {"this_calculation": ["Our DFT code, PBEsol+U single point, 2 runs (26 atoms, 32 k-points, spin-polarised): 26 to 37 s each on 4 vCPUs (AMD EPYC).", "Our DFT code, PBEsol+U single point (26 atoms, 120 k-points, spin-polarised): 41 s on 16 vCPUs (AMD EPYC).", "Our DFT code, PBEsol+U search for the lowest filling of the orbitals (26 atoms, 9 k-points, spin-polarised, light settings): 1.7 min on 4 vCPUs (AMD EPYC).", "Our DFT code, PBEsol+U relaxation, 2 runs (26 atoms, spin-polarised): 69 s (120 k-points, 2 steps) and 2.2 min (50 k-points, 11 steps) on 16 vCPUs (AMD EPYC).", "Our DFT code, PBEsol+U single point with band energies, 2 runs (26 atoms, 120 k-points, spin-polarised): 30 s (bands at 20 k-points) and 38 s (bands at 102 k-points) on 16 vCPUs (AMD EPYC).", "Our DFT code, PBEsol+U DFPT Γ-point phonons, permittivity and Born charges with their ground state (26 atoms, 120 k-points, 320-point k-mesh for the field's response in a reduced basis, spin-polarised): 1.9 h on 32 vCPUs (AMD EPYC).", "Together these used 63 vCPU-hours."]}}